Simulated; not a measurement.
{"material": "amorphous SiO₂/largely crystalline HfO₂ with an oxide layer of 50% Ba and 50% Li", "family": "dipole layers between amorphous silica and largely crystalline hafnia", "design": {"dopant": "Li", "codopant": "Ba", "share": 50}, "added_cations_1e14_per_cm2": {"Ba": 3.63, "Li": 3.63}, "method": "Learned potentials made this structure. NEP89 quenched the two films, and PET-MAD relaxed them, and then, with every mass set to 25 u, melted the middle of the stack at 5000 K, held it at 3200 K for 4.5 ps, cooled it to 1400 K in 9 ps and then to 100 K, and relaxed it. r²SCAN at 500 eV (PAW, Γ point, dipole correction) then relaxed it for up to 12 steps, towards 0.12 eV/Å. Atoms tagged 0 stayed where the potentials put them, and those tagged 2 moved as one body. The undoped stacks' and crystalline oxides' values were calculated beforehand in the DFT code, with the same PAW files. A threshold shift is the vacuum step of a blank, which is the same stack with a layer of HfO₂, less this stack's.", "check_against_measurements": "This method missed its check: for six elements, differences between mean shifts were 0.32 V off, where 0.25 was allowed and predicting no change gives 0.44. That supports a large change's direction, and not its size. The other quantities are unchecked. No measured shift was compared for Ba. No measured shift was compared for Li.", "limits": "There is no silicon channel, gate metal or fixed charge, and the layer was put at the interface by hand. The potentials have no explicit long-range electrostatics. PET-MAD's energies favour large dipoles more than r²SCAN's do, so it probably exaggerates differences between layers. The slab's free faces can set its gap. The melt's height is fixed by an assumed volume for each oxide, which the added thickness mostly repeats.", "note": "This is one small glass. Its step scatters from glass to glass by 0.6 to 1.2 V, depending on the layer, so only the mean of many is a prediction. A state's shares are as the DFT code divides it among the atoms, and another division would give other shares.", "zero_of_the_shifts": "The blank only adds HfO₂ to HfO₂, which should shift nothing, yet its vacuum step lies 0.26 ± 0.05 V from that of the stack with no layer, for an unknown cause. So the zero of these shifts is unsure by about that much, and those from the blank were mostly more negative than the measured ones.", "threshold_shift_of_all_cells_V": {"mean": -1.158, "standard_error": 0.077, "cells": 126, "mean_from_the_stack_with_no_layer": -0.893}, "r2SCAN": {"vacuum_step_hafnia_less_silica_eV": 0.525, "slab_gap_eV": 3.376, "highest_filled_state_shares": {"O": 0.92, "Si": 0.0, "Hf": 0.04, "Li": 0.01, "Ba": 0.03}, "lowest_empty_state_shares": {"O": 0.75, "Si": 0.22, "Hf": 0.0, "Li": 0.02, "Ba": 0.01}, "threshold_shift_V": -2.524, "largest_force_left_eV_per_angstrom": 0.35, "dopants": {"Ba": {"effective_coordination_number": 4.69, "oxygen_bond_angstrom": 2.666, "share_of_its_oxygens_on_Si": 0.59, "share_of_its_oxygens_on_Hf": 0.53}, "Li": {"effective_coordination_number": 2.75, "oxygen_bond_angstrom": 1.919, "share_of_its_oxygens_on_Si": 0.55, "share_of_its_oxygens_on_Hf": 0.45}}, "Si_O_Si_bridges": 44, "oxygens_on_one_Si": 8, "O_O_bonds": 0}, "HSE06_on_that_structure": {"vacuum_step_hafnia_less_silica_eV": 0.431, "slab_gap_eV": 4.294}, "structure_from_the_learned_potentials": {"cell_angstrom": [10.5, 10.5, 28.0], "elements": "O O O O Si O O Si O O O Si O O Si O O Si O O O O O O O O O O Si O Si O Si O O Si O Si O O O O Si O Si O O Si O O Si Si Si O O Si O O O O O Si Si O Si Si O Si Si Si O O O O O O O O O O O Hf Hf O Hf Hf O O O O O O O O O O O O O Hf O Hf O Hf O O O Hf O O O O Hf O O O O O Hf O Hf O Hf Hf Hf Hf Hf Hf Hf Hf O O O Hf Hf O O Hf O O O Hf O Hf Li Ba O Ba Ba Li O Li Li O O Ba O O", "tags": "10111101010011110011001101001001100010001001010101010111000000010100100111211111222121211122212122222212121112221111221211211111212212222222111211111111111111", "positions_angstrom": [[0.902, 1.768, 9.719], [8.316, 8.392, 5.194], [4.81, 3.846, 11.498], [1.686, 9.851, 12.708], [3.436, 1.982, 14.541], [8.124, 4.815, 12.331], [6.318, 6.711, 5.016], [4.941, 2.244, 11.662], [1.421, 1.264, 5.27], [6.59, 0.32, 9.841], [6.534, 1.057, 5.695], [5.37, 5.598, 5.708], [4.136, 9.528, 9.943], [4.216, 5.286, 9.465], [8.553, 8.735, 11.251], [4.175, 3.185, 15.356], [9.181, 1.003, 5.336], [1.27, 0.757, 8.567], [1.046, 7.216, 13.014], [8.901, 1.44, 10.698], [0.269, 9.429, 5.471], [5.67, 9.144, 5.503], [7.931, 7.396, 11.882], [3.213, 7.562, 8.53], [2.613, 5.385, 7.311], [6.514, 5.747, 10.385], [7.86, 4.992, 7.872], [8.038, 2.604, 7.053], [5.006, 5.375, 10.936], [3.978, 0.631, 5.471], [2.709, 4.539, 5.927], [9.015, 6.04, 9.925], [2.746, 8.718, 9.586], [3.137, 3.019, 6.224], [5.168, 0.045, 7.768], [8.206, 8.943, 8.095], [1.567, 9.746, 9.132], [0.126, 0.5, 5.853], [1.202, 4.577, 5.334], [2.591, 0.856, 7.64], [4.099, 1.777, 12.961], [9.595, 8.329, 7.516], [6.825, 8.054, 5.777], [4.386, 6.338, 12.008], [2.78, 1.459, 6.139], [4.434, 1.57, 10.226], [8.992, 4.563, 5.532], [7.964, 5.888, 11.231], [10.44, 6.802, 5.542], [6.499, 1.834, 11.921], [10.389, 5.257, 6.015], [1.077, 8.52, 12.068], [3.793, 6.082, 8.151], [10.132, 8.836, 11.37], [9.506, 3.57, 9.462], [7.475, 0.835, 11.112], [3.939, 5.173, 5.039], [8.042, 10.459, 7.529], [7.034, 8.044, 7.406], [0.086, 0.824, 7.466], [4.993, 6.322, 7.108], [9.786, 8.22, 5.901], [7.77, 4.099, 6.522], [8.151, 8.742, 9.661], [9.235, 4.966, 8.742], [5.038, 0.273, 9.394], [6.305, 4.276, 5.864], [5.329, 0.082, 6.145], [10.136, 2.499, 10.512], [7.97, 1.132, 6.418], [10.423, 5.112, 7.65], [2.135, 7.978, 10.876], [5.034, 5.26, 17.237], [10.053, 3.495, 19.32], [5.849, 7.045, 22.93], [10.097, 6.955, 19.177], [7.293, 3.496, 18.985], [7.187, 7.176, 19.116], [4.925, 1.817, 17.389], [4.709, 0.088, 19.289], [8.612, 1.793, 21.168], [1.892, 8.79, 22.556], [4.478, 0.042, 21.457], [8.792, 6.995, 15.646], [9.725, 3.543, 21.457], [6.248, 5.32, 18.878], [5.89, 5.288, 20.974], [2.435, 5.233, 17.32], [7.499, 1.575, 17.298], [10.322, 4.758, 17.094], [8.291, 7.039, 22.982], [3.039, 0.041, 22.981], [3.362, 5.292, 21.169], [1.889, 2.318, 14.25], [0.598, 7.043, 22.928], [2.091, 3.492, 19.078], [5.849, 3.541, 22.932], [0.641, 8.789, 20.971], [3.039, 3.541, 22.984], [1.891, 5.291, 22.556], [8.29, 0.04, 22.98], [7.144, 8.79, 22.558], [4.582, 8.902, 17.306], [1.892, 1.789, 22.556], [2.0, 7.568, 18.04], [0.64, 5.292, 20.97], [10.022, 0.102, 19.366], [0.781, 8.815, 18.874], [4.692, 7.045, 19.265], [3.362, 1.792, 21.168], [8.614, 8.79, 21.167], [8.611, 5.292, 21.166], [8.6, 7.278, 17.545], [7.836, 3.458, 15.61], [3.44, 7.219, 15.359], [10.019, 8.945, 17.337], [8.29, 3.542, 22.984], [5.89, 1.783, 20.974], [3.742, 6.921, 17.253], [0.639, 1.782, 20.972], [3.626, 3.579, 17.53], [7.428, 8.969, 17.313], [7.142, 1.789, 22.558], [6.0, 8.837, 18.859], [3.65, 0.258, 17.373], [0.842, 5.086, 18.748], [0.924, 1.812, 18.791], [8.658, 3.506, 17.347], [4.476, 3.542, 21.46], [6.211, 1.781, 18.934], [3.039, 7.041, 22.982], [5.89, 8.789, 20.974], [2.004, 10.427, 18.592], [9.728, 0.042, 21.455], [7.142, 5.291, 22.558], [3.362, 8.791, 21.167], [0.599, 3.543, 22.926], [4.477, 7.043, 21.457], [5.849, 0.042, 22.93], [0.598, 0.041, 22.928], [4.761, 3.572, 19.291], [8.679, 0.058, 17.811], [10.076, 1.718, 17.261], [9.728, 7.042, 21.455], [1.259, 1.306, 12.786], [1.944, 4.884, 12.328], [7.764, 5.404, 17.51], [0.767, 6.712, 15.471], [3.95, 8.8, 13.514], [6.658, 6.397, 8.557], [0.336, 3.016, 11.819], [6.274, 2.365, 15.89], [0.918, 2.181, 15.836], [2.322, 1.951, 17.174], [3.699, 0.502, 15.273], [7.015, 5.485, 14.627], [7.791, 9.983, 11.966], [7.29, 0.019, 19.299]]}, "structure_after_r2SCAN": {"cell_angstrom": [10.5, 10.5, 28.0], "elements": "O O O O Si O O Si O O O Si O O Si O O Si O O O O O O O O O O Si O Si O Si O O Si O Si O O O O Si O Si O O Si O O Si Si Si O O Si O O O O O Si Si O Si Si O Si Si Si O O O O O O O O O O O Hf Hf O Hf Hf O O O O O O O O O O O O O Hf O Hf O Hf O O O Hf O O O O Hf O O O O O Hf O Hf O Hf Hf Hf Hf Hf Hf Hf Hf O O O Hf Hf O O Hf O O O Hf O Hf Li Ba O Ba Ba Li O Li Li O O Ba O O", "tags": "10111101010011110011001101001001100010001001010101010111000000010100100111211111222121211122212122222212121112221111221211211111212212222222111211111111111111", "positions_angstrom": [[0.912, 1.78, 9.705], [8.316, 8.392, 5.194], [4.868, 3.834, 11.468], [1.491, 9.318, 13.073], [3.389, 1.777, 14.36], [8.043, 4.716, 12.196], [6.318, 6.711, 5.016], [4.979, 2.234, 11.574], [1.421, 1.264, 5.27], [6.609, 0.246, 9.847], [6.534, 1.057, 5.695], [5.37, 5.598, 5.708], [4.146, 9.556, 9.939], [4.2, 5.28, 9.456], [8.593, 8.678, 11.226], [3.913, 3.158, 15.045], [9.181, 1.003, 5.336], [1.27, 0.757, 8.567], [0.86, 6.736, 12.677], [8.911, 1.415, 10.601], [0.269, 9.429, 5.471], [5.67, 9.144, 5.503], [7.937, 7.364, 11.876], [3.23, 7.58, 8.511], [2.613, 5.385, 7.311], [6.484, 5.795, 10.333], [7.86, 4.992, 7.872], [8.038, 2.604, 7.053], [4.997, 5.372, 10.918], [3.978, 0.631, 5.471], [2.709, 4.539, 5.927], [8.982, 6.069, 9.88], [2.77, 8.729, 9.576], [3.137, 3.019, 6.224], [5.168, 0.045, 7.768], [8.206, 8.943, 8.095], [1.577, 9.742, 9.122], [0.126, 0.5, 5.853], [1.202, 4.577, 5.334], [2.591, 0.856, 7.64], [4.056, 1.693, 12.774], [9.595, 8.329, 7.516], [6.825, 8.054, 5.777], [4.437, 6.322, 12.025], [2.78, 1.459, 6.139], [4.505, 1.623, 10.104], [8.992, 4.563, 5.532], [7.938, 5.872, 11.182], [10.44, 6.802, 5.542], [6.519, 1.785, 11.88], [10.389, 5.257, 6.015], [1.031, 8.174, 12.026], [3.793, 6.082, 8.151], [10.183, 8.721, 11.252], [9.532, 3.585, 9.472], [7.52, 0.796, 11.087], [3.939, 5.173, 5.039], [8.042, 10.459, 7.529], [7.034, 8.044, 7.406], [0.086, 0.824, 7.466], [4.993, 6.322, 7.108], [9.786, 8.22, 5.901], [7.77, 4.099, 6.522], [8.138, 8.711, 9.649], [9.235, 4.966, 8.742], [5.07, 0.269, 9.379], [6.305, 4.276, 5.864], [5.329, 0.082, 6.145], [10.146, 2.502, 10.528], [7.97, 1.132, 6.418], [10.423, 5.112, 7.65], [2.253, 8.028, 10.91], [4.993, 5.161, 16.934], [10.089, 3.454, 19.012], [5.903, 6.992, 22.656], [10.176, 6.932, 18.938], [7.328, 3.459, 18.696], [7.242, 7.076, 18.846], [4.951, 1.793, 17.088], [4.767, 0.043, 19.0], [8.666, 1.741, 20.893], [1.946, 8.738, 22.282], [4.532, -0.011, 21.182], [8.731, 7.036, 15.349], [9.779, 3.491, 21.182], [6.215, 5.252, 18.589], [5.944, 5.236, 20.7], [2.417, 5.22, 17.105], [7.538, 1.507, 17.042], [10.189, 4.998, 16.893], [8.345, 6.987, 22.708], [3.093, -0.011, 22.706], [3.417, 5.239, 20.894], [1.811, 1.896, 14.068], [0.652, 6.991, 22.654], [2.106, 3.433, 18.78], [5.903, 3.488, 22.657], [0.695, 8.737, 20.697], [3.094, 3.488, 22.71], [1.945, 5.238, 22.282], [8.344, -0.012, 22.706], [7.198, 8.738, 22.283], [4.644, 8.826, 17.028], [1.946, 1.737, 22.282], [2.041, 7.673, 17.634], [0.694, 5.239, 20.696], [10.059, 0.047, 19.088], [0.809, 8.79, 18.616], [4.728, 6.964, 18.963], [3.416, 1.74, 20.893], [8.668, 8.738, 20.893], [8.665, 5.24, 20.892], [8.655, 7.113, 17.273], [7.911, 3.356, 15.329], [3.456, 7.094, 15.049], [10.068, 8.905, 17.051], [8.344, 3.49, 22.709], [5.944, 1.731, 20.7], [3.747, 6.856, 16.955], [0.693, 1.73, 20.698], [3.599, 3.522, 17.27], [7.492, 8.872, 17.074], [7.196, 1.737, 22.284], [6.071, 8.747, 18.581], [3.708, 0.18, 17.187], [0.838, 5.066, 18.487], [0.954, 1.757, 18.533], [8.685, 3.492, 17.081], [4.531, 3.49, 21.186], [6.241, 1.741, 18.653], [3.094, 6.988, 22.707], [5.944, 8.737, 20.699], [2.055, 10.388, 18.395], [9.782, -0.01, 21.181], [7.196, 5.239, 22.284], [3.416, 8.739, 20.892], [0.653, 3.491, 22.652], [4.531, 6.991, 21.183], [5.904, -0.01, 22.655], [0.652, -0.011, 22.654], [4.789, 3.516, 19.015], [8.694, -0.019, 17.557], [10.103, 1.681, 16.998], [9.782, 6.99, 21.18], [1.048, 0.818, 12.817], [2.08, 4.464, 12.928], [7.643, 5.343, 17.135], [0.716, 7.364, 15.154], [4.105, 8.678, 13.311], [6.692, 6.427, 8.566], [0.305, 2.91, 11.882], [6.48, 2.163, 15.641], [0.906, 1.84, 15.65], [2.345, 1.835, 16.911], [3.814, 0.356, 15.06], [6.97, 5.427, 14.489], [7.896, 9.964, 11.947], [7.323, -0.04, 19.036]]}, "run_times": ["melt and quench of 2 cells with the learned potential PET-MAD, 64 runs (158 atoms): 1,966 to 4,964 s each on 4 vCPUs (AMD EPYC, Intel Xeon).", "r²SCAN relaxation, 126 runs (158 atoms): 101 to 1,729 s each on 16 vCPUs (AMD EPYC, Intel Xeon).", "HSE06 single point, 4 runs (158 atoms): 410 to 620 s each on 16 vCPUs (AMD EPYC)."]}